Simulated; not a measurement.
{"formula": "GdAg2FeO4", "space_group": "P-3m1", "property": "effective masses", "method": {"name": "r²SCAN+U without spin–orbit coupling or phonons, as the bare bands' conductivity masses, averaged over each edge's carriers at 300 K", "program": "The DFT code and BoltzTraP2 26.3.1"}, "notes": ["A carrier's mass is the harmonic mean over directions.", "The distance to the next band is the least at one k-point, among the states within 0.1 eV of the edge.", "The masses are averaged over magnetic domains.", "Spin–orbit coupling on its heavy atoms can change the masses markedly.", "The moments are held in their order, which a real crystal may have lost at 300 K. Another order, even of nearly the same energy, can halve or double a heavy mass.", "Values are capped at 50 mₑ. A heavier mass is only rough, and the interpolation's noise can make it far too light.", "The magnetic cell is 4 times as large as the crystal's primitive cell. That folds the bands, so the next band can be the same one, brought from another wavevector.", "These masses can depend strongly on the U, and with the same U two codes differed by a quarter in one of our tests. Real carriers in such a crystal may hop as small polarons, which are left out.", "The remaining notes are on the crystal's structure and ground state.", "In our tests on oxides, the gap in r²SCAN with a U missed measured ones by 0.5 eV on average, and was about as often too wide as too narrow.", "r²SCAN+U can choose the wrong magnetic order, or give one to a crystal that really has none."], "caution": "Some of these results are doubtful; see the notes after them.", "structure": {"cell": {"a": 3.327, "c": 12.442}, "sites": [["Ag", "2d", "1/3", "2/3", 0.2611], ["Gd", "1a", 0, 0, 0], ["Fe", "1b", 0, 0, 0.5], ["O", "2d", "1/3", "2/3", 0.095], ["O", "2d", "1/3", "2/3", 0.4274]], "relaxed_in": "r²SCAN+U (U = 2.5 eV on Fe)", "starting_structure": "a calculated one from the Open Quantum Materials Database"}, "values": {"electron_mass_mₑ": 9.4, "electron_masses_by_direction_mₑ": {"in the ab plane": 6.3, "along c": "over 50"}, "electron_density_of_states_mass_mₑ": 6.8, "effective_density_of_conduction_states_at_300_K_per_cm3": 4.4e+20, "distance_to_the_next_conduction_band_of_its_spin_eV": 0.06, "hole_mass_mₑ": 2.4, "hole_masses_by_direction_mₑ": {"in the ab plane": 2.0, "along c": 4.5}, "hole_density_of_states_mass_mₑ": 2.9, "effective_density_of_valence_states_at_300_K_per_cm3": 1.3e+20, "distance_to_the_next_valence_band_of_its_spin_eV": 0.01}, "ground_state": {"method": "r²SCAN+U", "program": "dft", "energy_above_hull_meV_per_atom": 146, "magnetic_order": "antiferromagnetic"}, "notes_on_the_results": {"notes": ["Electrons: 6.26 mₑ in the ab plane and 3000 along c, with a harmonic mean of 9.38. Their density-of-states mass, with all bands and valleys, is 6.79 mₑ. At the edge's own wavevector, the next band of its spin lies 0.22 eV higher. Among the states within 0.1 eV of the edge, that vertical distance falls to about 0.06 eV.", "The remaining notes are on the crystal's structure and ground state.", "A non-collinear magnetic order, of which none was calculated, is likely to be lower.", "In its magnetic order, a distortion shifts atoms by up to 0.02 Å, which is averaged out in the structure that is given."], "on_the_method": {"known_error": "We have no test on magnets or on bands as narrow as its electrons', whose masses depend strongly on the functional and the U, and whose real carriers often hop as small polarons."}}, "run_times": {"this_property": ["r²SCAN+U single point with band energies, 10 runs (32 atoms, 108 k-points, spin-polarised): from 94 s (bands at 39 k-points) to 5.1 min (bands at 160 k-points) on 16 vCPUs (Intel Xeon), summing to 33 min.", "BoltzTraP2, band interpolation and Boltzmann transport (32 atoms, 24 bands, 696 irreducible k-points): 37 s on 4 vCPUs (AMD EPYC).", "Together these used 8.7 vCPU-hours."]}}